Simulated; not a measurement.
{"formula": "Na2NpN3", "space_group": "C2/m", "property": "electric field gradients and quadrupole couplings", "method": {"name": "r²SCAN", "program": "dft", "known_error": "In our tests on 74 crystals, 83 quadrupole couplings of various elements lay typically 10% from the measured ones, and within 25% four times in five, though small ones can be far off."}, "notes": ["The gradients are for atoms at rest. Vzz is the tensor's principal value of largest size. A coupling is the size of eQVzz/h, for the isotope's tabulated quadrupole moment Q (Stone, IAEA, INDC(NDS)-0833, 2021). A site's number counts its element's sites in the structure's order. The gradients are calculated with harder PAW data than usual, which can change the gradients at elements other than Np by about a tenth.", "Spin–orbit coupling is left out, which can move the gradients at and beside Np. In our tests it moved some heavy elements' by next to nothing, and Bi's in Bi₂Se₃ by over half.", "The remaining notes are on the crystal's structure and ground state.", "With spin–orbit coupling a gap in r²SCAN is usually too narrow, so it needn't be nearer the real one than the gap without."], "structure": {"cell": {"a": 6.031, "b": 9.969, "c": 6.012, "beta": 111.77}, "sites": [["Na", "2a", 0, 0, 0], ["Na", "2d", 0, 0.5, 0.5], ["Na", "4g", 0, 0.3427, 0], ["Np", "4h", 0, 0.1684, 0.5], ["N", "4i", 0.1815, 0, 0.6985], ["N", "8j", 0.2582, 0.1968, 0.3099]], "relaxed_in": "r²SCAN", "starting_structure": "a calculated one from the Alexandria database"}, "values": {"sites": {"Na1": {"Vzz_1e21_V_per_m2": -1.87, "asymmetry": 0.19, "isotope": "23Na", "quadrupole_coupling_size_MHz": 4.71, "highest_NQR_line_MHz": 2.37}, "Na2": {"Vzz_1e21_V_per_m2": 1.61, "asymmetry": 0.71, "isotope": "23Na", "quadrupole_coupling_size_MHz": 4.06, "highest_NQR_line_MHz": 2.19}, "Na3": {"Vzz_1e21_V_per_m2": -1.54, "asymmetry": 0.49, "isotope": "23Na", "quadrupole_coupling_size_MHz": 3.87, "highest_NQR_line_MHz": 2.01}, "Np": {"Vzz_1e21_V_per_m2": 50.2, "asymmetry": 0.61, "Vzz_axis": "at 54° to its shortest bond (to N)"}, "N1": {"Vzz_1e21_V_per_m2": 0.26, "asymmetry": 0.25, "isotope": "14N", "quadrupole_coupling_size_MHz": 0.127, "highest_NQR_line_MHz": 0.103}, "N2": {"Vzz_1e21_V_per_m2": 0.34, "asymmetry": 0.36, "isotope": "14N", "quadrupole_coupling_size_MHz": 0.168, "highest_NQR_line_MHz": 0.141}}}, "ground_state": {"method": "r²SCAN", "program": "dft", "energy_above_hull_meV_per_atom": 50, "magnetic_order": "none"}, "notes_on_the_results": {"notes": ["The remaining notes are on the crystal's structure and ground state.", "At its size, the gap in r²SCAN is typically 20 to 40% too narrow, by our tests, and can be under half the real one."]}, "run_times": {"this_property": ["r²SCAN single point with electric field gradients (12 atoms, 216 k-points, 800 eV cutoff): 52 s on 4 vCPUs (AMD EPYC)."]}}